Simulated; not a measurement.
{"formula": "C5H11ClN4O", "space_group": "P2_1", "property": "orbital make-up of the electronic states", "method": {"name": "r²SCAN+rVV10, with Löwdin's projections of the states", "program": "our DFT code", "known_error": "In our tests on 61 crystals, our DFT code and VASP agreed within 0.05 eV on a centre and 1 point on a share nine times in ten, but another choice of orbitals often changes a share by 10 to 60% of itself, and typically moves a centre by 0.1 eV, or by 0.3 for an early metal's d and 0.7 for a metal's p."}, "notes": ["Our DFT code projects the states on free atoms' orbitals, made orthogonal by Löwdin's method, and our own script averages over energy, so counts and shares are approximate.", "A shell's centre is the mean energy of the middle 80% of its filled states, over all its element's atoms, and its marks are the means around their 10% and 90% points. Its count includes its share of the bonds, so a formally empty shell has one too.", "What a shell has below the lowest energy that is counted, as in the 2s bands of N, O and F, is left out, so its count can be short.", "Energies are from the valence-band top, and states are counted down to −12 eV. A shell may have gaps between its marks, so its centre is a mean and needn't be a level. Weight in a distant band can pull a mark far out, and the centre too.", "The shares of the highest filled and the lowest empty state are means over any states that are degenerate with them. Those within 0.3 eV can differ, since a flatter band nearby can outweigh that state.", "The rest of the states lies in shells that aren't named, such as most elements' outer s, or in no orbital, as between the atoms.", "The remaining notes are on the crystal's structure and ground state.", "In a crystal of molecules, the gap in r²SCAN+rVV10 was typically 35 to 45% narrower than by G₀W₀ in our tests."], "values": {"filled_shells": {"C 2p": {"electrons_per_atom": 2.8, "centre_eV": -4.86, "lower_mark_eV": -8.6, "upper_mark_eV": -2.2}, "H 1s": {"electrons_per_atom": 0.6, "centre_eV": -5.25, "lower_mark_eV": -9.2, "upper_mark_eV": -2.1}, "O 2p": {"electrons_per_atom": 4.8, "centre_eV": -3.04, "lower_mark_eV": -7.7, "upper_mark_eV": -0.2}, "N 2p": {"electrons_per_atom": 3.1, "centre_eV": -5.12, "lower_mark_eV": -8.5, "upper_mark_eV": -0.4}, "Cl 3p": {"electrons_per_atom": 5.7, "centre_eV": -0.73, "lower_mark_eV": -1.4, "upper_mark_eV": -0.4}}, "shares_within_0.3_eV_of_the_valence_band_top_percent": {"N 2p": 47, "O 2p": 24, "Cl 3p": 12, "C 2p": 10, "H 1s": 5, "the rest": 2}, "shares_within_0.3_eV_of_the_conduction_band_bottom_percent": {"N 2p": 83, "C 2p": 4, "H 1s": 2, "the rest": 10}, "shares_of_the_highest_filled_state_percent": {"N 2p": 72, "O 2p": 11, "C 2p": 6, "H 1s": 5, "Cl 3p": 4, "the rest": 1}, "shares_of_the_lowest_empty_state_percent": {"N 2p": 84, "C 2p": 4, "H 1s": 2, "the rest": 10}}, "structure": {"cell": {"a": 5.097, "b": 10.396, "c": 7.301, "beta": 94.87}, "sites": [["C", "2a", 0.0583, 0, 0.4636], ["C", "2a", 0.053, 0.6351, 0.5569], ["C", "2a", 0.0702, 0.5315, 0.8598], ["C", "2a", 0.0742, 0.4321, 0.7059], ["C", "2a", 0.1735, 0.0202, 0.0368], ["H", "2a", -0.005, 0.4566, 0.4083], ["H", "2a", 0.0294, 0.8446, 0.261], ["H", "2a", 0.0759, 0.2073, 0.5106], ["H", "2a", 0.0865, 0.2166, 0.2087], ["H", "2a", 0.1774, 0.9244, 0.9755], ["H", "2a", 0.2431, 0.7126, 0.7958], ["H", "2a", 0.243, 0.5262, 0.9578], ["H", "2a", 0.2505, 0.6413, 0.5111], ["H", "2a", 0.2775, 0.4089, 0.6819], ["H", "2a", 0.3497, 0.0311, 0.1316], ["H", "2a", 0.416, 0.9467, 0.5525], ["O", "2a", 0.3362, 0.0049, 0.4582], ["N", "2a", 0.0729, 0.66, 0.7609], ["N", "2a", 0.1622, 0.1183, 0.8903], ["N", "2a", 0.3728, 0.1585, 0.8453], ["N", "2a", 0.4478, 0.7053, 0.2084], ["Cl", "2a", 0.4214, 0.3359, 0.2217]], "relaxed_in": "r²SCAN+rVV10", "starting_structure": "a measured one from the Crystallography Open Database"}, "ground_state": {"method": "r²SCAN+rVV10", "program": "our DFT code", "energy_above_hull_meV_per_atom": 266, "magnetic_order": "none"}, "run_times": {"this_property": ["Our DFT code, r²SCAN+rVV10 single point with density of states (44 atoms, 60 k-points, 528-point k-mesh for the density of states): 93 s on 16 vCPUs (AMD EPYC)."]}}